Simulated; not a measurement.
{"material": "amorphous Ti₃₈Al₃₁Nb₃₁ oxide", "family": "optical oxide films and glasses", "design": {"base": "Nb", "second": "Ti", "second_percent": 38, "third": "Al", "third_percent": 31, "fourth": null, "fourth_percent": 0}, "nominal_atomic_percent": {"Al": 10.33, "Nb": 10.33, "O": 66.67, "Ti": 12.67}, "method": "One cell of this glass, which learned potentials quenched from the melt and DFT then relaxed. One cell's values scatter about the glass's. Springs kept the hot anions from pairing. So fast a quench leaves more disorder than a real glass has, and the composition may really crystallise or unmix. VASP then calculated the cells in r²SCAN+rVV10 at one k-point, without spin. A cell counts as relaxed if no force is over 0.15 eV/Å. A learned potential proposes how the ions follow a strain or a field, and directions in which it slides are pinned. That can leave one cell's modulus a fifth too high. The moduli are Voigt's averages, an upper bound. Neighbours are counted within 1.32 times the cation's usual distance to its three nearest anions, and their means are over the cations. The mean bond length averages each kind of bond's median. The formation energy is from the elements' crystals and molecules, whose runs had their own cutoff and k-meshes, with no correction. The electrons' responses are plain r²SCAN's. The spectrum is of independent electrons on a finer mesh, with the empty bands raised by HSE06's shift. Tauc's line is fitted where α is 30,000 to 200,000 per cm, and no gap is given where it ends well below the cells' lowest transitions. The index is at 633 nm, from ε∞ in a finite field, with that spectrum's dispersion.", "check_against_measurements": {"summary": "Against measurements on dense films and bulk glasses of oxides and oxynitrides, this method's mean error, and its root-mean-square error in a change, were: density 1% low and 5% (45 cases); Young's modulus 18% low and 21% (29 cases); index 1% high and 3% (34 cases); dielectric constant κ 3% low and 37% (76 cases); Tauc gap 13% low and 23% (31 cases, and 1 with no value). Over amorphous materials of all sorts, they were 1% high and 2% for 50 bond lengths, and 1% high and 13% for 53 coordination numbers. No formation energy or thermal conductivity was compared.", "properties": {"density": {"bar": "met", "least_change_taken_as_resolved": "12%"}, "Young's modulus": {"bar": "missed, with an error in a change of 21% (23% among films), against a bar of 11% and 64% for predicting no change", "least_change_taken_as_resolved": "26%"}, "refractive index": {"bar": "missed, with an error in a change of 4.1% among films, against a bar of 3.5% and 19% for predicting no change", "least_change_taken_as_resolved": "7%"}, "dielectric constant κ": {"bar": "missed, with an error in a change of 37% (45% among films), against a bar of 15% and 90% for predicting no change", "least_change_taken_as_resolved": "57%"}, "Tauc gap": {"bar": "missed, with an error in a change of 23%, against a bar of 9% and 39% for predicting no change", "least_change_taken_as_resolved": "26%"}, "mean bond length": {"bar": "missed, with an error in a change of 2.7% among films, against a bar of 2% and 22% for predicting no change", "least_change_taken_as_resolved": "4%"}, "mean coordination number": {"bar": "missed, with an error in a change of 13% (15% among films), against a bar of 10% and 69% for predicting no change", "least_change_taken_as_resolved": "17%"}}}, "atoms_in_the_cell": {"Al": 10, "Nb": 10, "O": 64, "Ti": 12}, "density_g_per_cm3": 4.239, "youngs_modulus_gpa": 149.802, "mean_coordination": 5.656, "mean_bond_length_angstrom": 1.936, "formation_energy_ev_per_atom": -3.13, "static_dielectric_constant": 21.051, "refractive_index": 2.195, "tauc_gap_ev": 4.188, "bulk_modulus_gpa": 128.818, "shear_modulus_gpa": 57.343, "electronic_dielectric_constant": 4.583, "hse06_gap_between_levels_at_gamma_ev": 4.281, "failures": [], "structure_from_the_learned_potential": {"cubic_cell_side_angstrom": 10.313, "positions_angstrom": {"Al": [[2.817, 0.706, 2.001], [4.993, 2.256, 2.75], [8.017, 6.209, 1.069], [7.575, 0.045, 2.291], [9.0, 6.291, 8.185], [3.524, 9.737, 8.224], [2.268, 2.538, 4.571], [0.689, 5.07, 5.852], [3.009, 6.529, 7.878], [9.058, 5.41, 3.388]], "Nb": [[0.439, 9.474, 8.176], [6.473, 7.41, 3.934], [8.231, 3.559, 0.241], [3.293, 7.702, 2.307], [4.671, 4.21, 5.78], [0.184, 0.615, 0.685], [5.842, 8.354, 10.135], [9.862, 0.326, 5.238], [2.38, 8.147, 5.613], [7.343, 2.248, 4.585]], "O": [[1.071, 4.813, 1.185], [6.524, 8.506, 8.265], [0.406, 5.289, 4.073], [5.35, 2.578, 4.58], [9.27, 5.709, 9.866], [8.643, 0.919, 3.776], [3.995, 7.339, 6.363], [1.521, 7.557, 1.355], [3.966, 4.886, 7.312], [0.831, 9.174, 6.173], [7.321, 6.07, 7.575], [1.841, 3.192, 8.744], [6.659, 3.539, 6.321], [9.161, 9.733, 1.589], [6.606, 1.489, 2.812], [9.464, 0.415, 9.25], [1.747, 6.343, 6.405], [3.957, 4.325, 0.123], [1.158, 10.192, 2.261], [9.473, 2.189, 0.93], [4.753, 10.202, 7.046], [6.697, 6.298, 2.417], [1.916, 1.585, 0.661], [8.609, 1.875, 6.004], [5.348, 3.93, 2.425], [8.747, 3.144, 8.738], [3.26, 4.285, 4.576], [1.218, 3.401, 5.935], [6.909, 0.906, 8.309], [1.864, 7.766, 3.803], [8.137, 6.385, 4.624], [4.656, 7.074, 8.739], [5.827, 5.732, 5.441], [9.741, 8.984, 4.14], [2.416, 8.387, 7.883], [8.647, 9.833, 6.823], [1.888, 6.071, 9.189], [6.501, 10.011, 0.758], [0.143, 1.11, 7.19], [4.604, 7.583, 3.732], [8.24, 3.941, 4.336], [6.807, 4.996, 0.219], [6.455, 8.227, 5.842], [3.522, 1.429, 3.528], [1.069, 1.151, 4.749], [6.385, 0.547, 5.38], [3.348, 9.665, 5.08], [4.763, 7.251, 0.964], [4.43, 2.078, 8.933], [1.061, 9.47, 9.948], [9.486, 5.256, 6.77], [3.62, 9.451, 1.907], [7.463, 7.627, 0.183], [1.685, 3.046, 2.971], [3.372, 2.147, 6.122], [6.854, 2.365, 0.29], [3.369, 5.69, 2.294], [8.664, 4.583, 1.85], [4.535, 9.817, 9.63], [4.336, 1.676, 1.137], [7.023, 8.962, 3.222], [9.877, 7.82, 8.311], [9.382, 6.924, 2.168], [2.226, 0.551, 8.106]], "Ti": [[7.69, 5.04, 5.955], [5.588, 1.136, 9.997], [1.817, 4.761, 2.838], [0.06, 8.526, 2.578], [5.709, 7.078, 7.192], [0.778, 6.25, 0.182], [6.798, 9.788, 6.902], [5.115, 5.172, 1.253], [4.481, 0.754, 5.429], [3.167, 2.792, 10.008], [8.61, 1.522, 7.934], [1.745, 2.173, 7.319]]}}, "structure_relaxed_by_dft": {"cubic_cell_side_angstrom": 10.31, "positions_angstrom": {"Al": [[2.812, 0.693, 1.994], [4.991, 2.253, 2.738], [8.005, 6.227, 1.076], [7.581, 0.04, 2.284], [9.005, 6.282, 8.18], [3.525, 9.728, 8.217], [2.277, 2.543, 4.566], [0.683, 5.07, 5.842], [3.008, 6.528, 7.874], [9.048, 5.417, 3.387]], "Nb": [[0.414, 9.481, 8.177], [6.467, 7.409, 3.947], [8.231, 3.584, 0.231], [3.314, 7.697, 2.304], [4.667, 4.176, 5.808], [0.166, 0.608, 0.688], [5.84, 8.357, 10.127], [9.868, 0.326, 5.247], [2.374, 8.137, 5.615], [7.348, 2.238, 4.572]], "O": [[1.067, 4.799, 1.17], [6.514, 8.492, 8.261], [0.398, 5.285, 4.072], [5.352, 2.572, 4.563], [9.255, 5.713, 9.868], [8.646, 0.92, 3.772], [3.996, 7.334, 6.36], [1.532, 7.535, 1.354], [3.967, 4.907, 7.322], [0.839, 9.185, 6.185], [7.326, 6.064, 7.574], [1.824, 3.175, 8.75], [6.65, 3.519, 6.325], [9.167, 9.718, 1.597], [6.607, 1.485, 2.805], [9.455, 0.427, 9.241], [1.744, 6.341, 6.395], [3.951, 4.321, 0.117], [1.163, 10.172, 2.272], [9.436, 2.176, 0.927], [4.761, 10.199, 7.043], [6.697, 6.297, 2.428], [1.902, 1.569, 0.666], [8.622, 1.886, 5.998], [5.364, 3.92, 2.403], [8.75, 3.165, 8.725], [3.283, 4.277, 4.581], [1.237, 3.409, 5.932], [6.904, 0.908, 8.297], [1.857, 7.76, 3.797], [8.135, 6.389, 4.636], [4.657, 7.068, 8.752], [5.83, 5.716, 5.465], [9.752, 8.982, 4.16], [2.423, 8.375, 7.879], [8.642, 9.839, 6.821], [1.875, 6.067, 9.172], [6.511, 10.035, 0.746], [0.14, 1.112, 7.188], [4.588, 7.558, 3.752], [8.23, 3.944, 4.331], [6.798, 5.021, 0.211], [6.446, 8.218, 5.849], [3.517, 1.431, 3.519], [1.071, 1.164, 4.749], [6.392, 0.551, 5.379], [3.344, 9.662, 5.083], [4.756, 7.241, 0.959], [4.416, 2.085, 8.92], [1.056, 9.463, 9.953], [9.486, 5.244, 6.772], [3.639, 9.448, 1.914], [7.47, 7.659, 0.203], [1.686, 3.057, 2.969], [3.388, 2.153, 6.12], [6.831, 2.4, 0.269], [3.375, 5.678, 2.296], [8.654, 4.589, 1.848], [4.536, 9.817, 9.626], [4.331, 1.676, 1.129], [7.013, 8.961, 3.221], [9.862, 7.82, 8.29], [9.375, 6.925, 2.18], [2.227, 0.545, 8.091]], "Ti": [[7.685, 5.032, 5.955], [5.611, 1.146, 9.972], [1.815, 4.772, 2.826], [0.09, 8.51, 2.606], [5.696, 7.053, 7.194], [0.78, 6.247, 0.18], [6.79, 9.782, 6.905], [5.115, 5.167, 1.24], [4.486, 0.751, 5.419], [3.167, 2.778, 10.012], [8.604, 1.547, 7.924], [1.744, 2.174, 7.318]]}}, "run_times": ["melt and quench on the learned potential PET-MAD-S 1.6 (with VASP's single points, to correct its pressure), 6 runs (96 to 99 atoms): 5,397 to 7,299 s each on 4 vCPUs (AMD EPYC).", "r²SCAN+rVV10 relaxation in VASP, 6 runs (96 to 99 atoms): 328 to 7,031 s each on 16 vCPUs (AMD EPYC, Intel Xeon).", "r²SCAN response to a field in VASP, 4 runs (96 to 99 atoms): 1,246 to 2,293 s each on 16 vCPUs (AMD EPYC, Intel Xeon).", "r²SCAN+rVV10 force constants in VASP, 4 runs (96 to 99 atoms): 734 to 911 s each on 16 vCPUs (AMD EPYC, Intel Xeon).", "r²SCAN+rVV10 elastic constants in VASP, 6 runs (96 to 99 atoms): 811 to 1,791 s each on 16 vCPUs (AMD EPYC, Intel Xeon).", "HSE06 levels in VASP, 4 runs (96 to 99 atoms): 226 to 263 s each on 16 vCPUs (AMD EPYC, Intel Xeon).", "r²SCAN optical spectrum in VASP, 4 runs (96 to 99 atoms): 697 to 1,377 s each on 16 vCPUs (AMD EPYC)."]}